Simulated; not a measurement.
{"formula": "La3Si", "space_group": "Cmcm", "property": "plasma frequency and Fermi velocity", "method": {"name": "r²SCAN", "program": "The DFT code and BoltzTraP2 26.3.1", "known_error": "In our tests on 28 metals, its plasma frequencies missed the measured ones by 13% in the median and were mostly too high, most of all in the magnets Fe and FeSn, at 1.7 and 2.6 times the measured."}, "notes": ["BoltzTraP2 interpolated the bands from 3300 irreducible k-points. The sums over the Fermi surface are at 300 K, without spin–orbit coupling. The plasma frequency is Drude's, unscreened. All electrons are taken to have one mean free path λ, which isn't calculated. Correlations that make electrons heavier are left out.", "These are the figures of the magnetic order that is given, and can change much with that order.", "The remaining notes are on the crystal's structure and ground state.", "r²SCAN can give a metal moments that are too large, or that the real one lacks, and can choose the wrong order."], "structure": {"cell": {"a": 4.273, "b": 12.669, "c": 9.7}, "sites": [["La", "4c", 0, 0.0731, 0.25], ["La", "8f", 0, 0.3541, 0.0515], ["Si", "4c", 0, 0.7543, 0.25]], "relaxed_in": "r²SCAN", "starting_structure": "a calculated one from the Alexandria database"}, "values": {"plasma_frequency_eV": 1.55, "rms_fermi_velocity_1e5_m_per_s": 2.14, "resistivity_times_mean_free_path_1e-16_ohm_m2": 46.7, "lowest_plasma_frequency_eV": 1.17, "highest_plasma_frequency_eV": 1.89, "resistivity_times_mean_free_path_along_best_axis_1e-16_ohm_m2": 32.0, "resistivity_times_mean_free_path_along_worst_axis_1e-16_ohm_m2": 77.9}, "ground_state": {"method": "r²SCAN", "program": "dft", "energy_above_hull_meV_per_atom": 0, "magnetic_order": "antiferromagnetic"}, "notes_on_the_results": {"notes": ["The plasma frequency is 1.89 eV along a, 1.50 along c and 1.17 along b, with a root mean square of 1.55. On their own k-mesh, these sums have 0.66 states per eV and atom at the Fermi level.", "The resistivity times λ is 32.0 × 10⁻¹⁶ Ω m² along a, 49.5 along c and 77.9 along b, with a harmonic mean of 46.7."]}, "run_times": {"this_property": ["r²SCAN single point with band energies, 16 runs (16 atoms, 200 k-points, spin-polarised): from 39 s (bands at 36 k-points) to 3.2 min (bands at 660 k-points) on 16 vCPUs, summing to 37 min.", "BoltzTraP2, band interpolation and Boltzmann transport, 5 runs (16 atoms, 18 bands): from 3 s (36 irreducible k-points) to 12 s (1,293 irreducible k-points) on 4 vCPUs (Intel Xeon), summing to 29 s.", "BoltzTraP2, band interpolation and Boltzmann transport (16 atoms, 18 bands, 3,300 irreducible k-points): 55 s on 32 vCPUs (Intel Xeon).", "Together these used 10 vCPU-hours."]}}